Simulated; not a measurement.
{"formula": "YScIn2O6", "space_group": "R3", "property": "spin–orbit splittings at the band edges", "method": {"name": "r²SCAN with spin–orbit coupling", "program": "dft", "known_error": "In our tests on 11 semiconductors with no atom heavier than tellurium, r²SCAN's split-off energies were typically 5% under the measured ones (in Carrier and Wei, arXiv:cond-mat/0403409), while its gaps are usually too narrow, and its spin splittings have had only one test against measurement (Sakano et al., arXiv:1205.3005)."}, "notes": ["The bands, and so the gap, were made self-consistent with spin–orbit coupling, with no atom moved.", "Coordinates of k are in the reciprocal axes of the conventional cell.", "The remaining notes are on the crystal's structure and ground state.", "The gap in r²SCAN is typically 20 to 30% too narrow, by our tests."], "structure": {"cell": {"a": 5.528, "c": 14.673}, "sites": [["Y", "3a", 0, 0, 0], ["Sc", "3a", 0, 0, 0.493], ["In", "3a", 0, 0, 0.281], ["In", "3a", 0, 0, 0.7845], ["O", "9b", 0.0136, 0.7191, 0.391], ["O", "9b", 0.0309, 0.3575, 0.5541]], "relaxed_in": "r²SCAN", "starting_structure": "a calculated one from the Alexandria database"}, "values": {"r²SCAN_gap_without_the_coupling_eV": 3.38, "r²SCAN_gap_with_the_coupling_eV": 3.37, "valence_top_at": "near k = (0.62, −0.21, 0.21)", "conduction_bottom_at": "Γ", "valence_spin_splitting_meV": 17, "conduction_spin_splitting_meV": 0, "conduction_spin_splitting_coefficient_α_eV_Å": "under 0.05"}, "ground_state": {"method": "r²SCAN", "program": "dft", "energy_above_hull_meV_per_atom": 58, "magnetic_order": "none"}, "notes_on_the_results": {"notes": ["Without the coupling, neither edge is a threefold level that lies clear of the other bands, so no split-off energy is given.", "Spins at the valence edge: the band's two branches lie 17 meV apart. The edge is a valley away from the k-points at which time reversal makes them meet, so it has no linear coefficient.", "Spins at the conduction edge: the band's two branches lie within 1 meV of each other. Near Γ they have no splitting that is linear in k, or one with a coefficient under 0.05 eV Å. The fit gives about 0.015, which is too small to be resolved here."]}, "run_times": {"this_property": ["r²SCAN+SOC single point with band energies (10 atoms, 4×4×4 k-mesh, with a search for the band edges over many further k-points): 12 s on 16 vCPUs (AMD EPYC)."]}}